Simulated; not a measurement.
{"formula": "CrRu5", "space_group": "Cm", "property": "electric field gradients and quadrupole couplings", "method": {"name": "r²SCAN", "program": "dft", "known_error": "In our tests on 74 crystals, none a known magnet or with a U, 83 quadrupole couplings lay typically 10% from the measured ones, but small ones can be far off, and in four salts with nearly degenerate d orbitals Fe's Mössbauer splittings were mostly 1.6 to 3 times too large."}, "notes": ["The gradients are for atoms at rest. Vzz is the tensor's principal value of largest size. A coupling is the size of eQVzz/h, for the isotope's tabulated quadrupole moment Q (Stone, IAEA, INDC(NDS)-0833, 2021). A site's number counts its element's sites in the structure's order.", "The gradients are those of the magnetic state, whose order, uneven filling of the orbitals or slight distortion can give a site a gradient or an asymmetry that the structure's symmetry forbids. Where it makes a site's atoms differ, the largest is given. An NQR line leaves out the hyperfine field of that order, which would split it.", "The remaining notes are on the crystal's structure and ground state.", "r²SCAN puts the magnetic metals Cr, Fe and Co too low in energy beside many of their compounds, so one that has been made can seem unstable, most of all where that element is among its competing phases.", "r²SCAN can give a metal moments that are too large, or that the real one lacks, and can choose the wrong order."], "caution": "Some of these results are doubtful; see the notes after them.", "values": {"sites": {"Cr": {"Vzz_1e21_V_per_m2": -0.76, "asymmetry": 0.68, "Vzz_axis": "at 41° to its shortest bond (to Ru)", "isotope": "53Cr", "quadrupole_coupling_size_MHz": 2.75, "highest_NQR_line_MHz": 1.48}, "Ru1": {"Vzz_1e21_V_per_m2": -1.41, "asymmetry": 0.12, "isotope": "101Ru", "quadrupole_coupling_size_MHz": 15.7, "highest_NQR_line_MHz": 4.68}, "Ru2": {"Vzz_1e21_V_per_m2": 1.36, "asymmetry": 0.84, "isotope": "101Ru", "quadrupole_coupling_size_MHz": 15.1, "highest_NQR_line_MHz": 4.09}, "Ru3": {"Vzz_1e21_V_per_m2": -0.66, "asymmetry": 0.66, "isotope": "101Ru", "quadrupole_coupling_size_MHz": 7.32, "highest_NQR_line_MHz": 2.05}, "Ru4": {"Vzz_1e21_V_per_m2": 1.3, "asymmetry": 0.79, "isotope": "101Ru", "quadrupole_coupling_size_MHz": 14.4, "highest_NQR_line_MHz": 3.94}, "Ru5": {"Vzz_1e21_V_per_m2": -0.75, "asymmetry": 0.88, "isotope": "101Ru", "quadrupole_coupling_size_MHz": 8.35, "highest_NQR_line_MHz": 2.25}}}, "structure": {"cell": {"a": 9.705, "b": 2.697, "c": 6.32, "beta": 103.68}, "sites": [["Cr", "2a", 0, 0, 0], ["Ru", "2a", 0.0582, 0, 0.6148], ["Ru", "2a", 0.3352, 0, 0.6691], ["Ru", "2a", 0.3892, 0, 0.2797], ["Ru", "2a", 0.6677, 0, 0.3334], ["Ru", "2a", 0.7259, 0, 0.9464]], "relaxed_in": "r²SCAN", "starting_structure": "a calculated one from the Alexandria database"}, "ground_state": {"method": "r²SCAN", "program": "dft", "energy_above_hull_meV_per_atom": 34, "magnetic_order": "antiferromagnetic"}, "notes_on_the_results": {"notes": ["By Löwdin's projections, Cr's d orbitals hold 4.99 electrons, and dxy + dx²−y² − (dxz + dyz)/2 − dz² is +0.02, with z along the axis of Vzz. These counts move charge from anions to cations, so they compare only between sites with like neighbours, and to about 0.03 electron. A positive imbalance makes Vzz more positive, but uneven p orbitals, which aren't counted, often outweigh it.", "At Ru1, Ru2, Ru3, Ru4 and Ru5, a coarser mesh of k-points may change the gradient by up to a quarter, or by 0.04 × 10²¹ V/m² where it is small.", "Where the asymmetry is near 1, Vzz's sign and axis say little.", "The remaining notes are on the crystal's structure and ground state.", "In its magnetic order, a distortion strains the crystal by up to 0.2% and shifts atoms by up to 0.02 Å, which is averaged out in the structure that is given."]}, "run_times": {"this_property": ["r²SCAN single point with electric field gradients, 2 runs (12 atoms, spin-polarised): 2.4 min (594 k-points) and 3.1 min (1,248 k-points) on 16 vCPUs (AMD EPYC).", "r²SCAN single point (12 atoms, 600 k-points, spin-polarised): 2.0 min on 16 vCPUs (AMD EPYC).", "Together these used 2.0 vCPU-hours."]}}